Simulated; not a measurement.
{"formula": "CaYIrGe2", "space_group": "C2/m", "property": "relaxed structure and formation energy", "method": {"name": "r²SCAN", "program": "dft", "known_error": "On alloys and other crystals with few anions or none in our tests, it missed measured formation enthalpies by 0.05 eV per atom and volumes by 1.5% on average. Its competing phases and elements may have used any of our builds. Put on one zero, their energies agreed within 0.13 meV per atom in nine of ten, but about one magnetic run in fifty ended in another state."}, "notes": ["A learned potential took the relaxation's first steps, and DFT finished it. No distortion of lower symmetry was looked for, except any that an order of spins or orbitals brings, so the crystal may be unstable against one.", "The values with spin–orbit coupling rest on a further run, with no atom moved. All the others leave it out.", "The hull is built from a list of measured and predicted phases of these elements, in the same method. Most of those were relaxed by a learned potential and then loosely by DFT, which in a few left the potential's cell as it was.", "In our tests the cohesive energies of 22 transition metals missed by 0.4 eV per atom on average, and a compound carries its elements' errors in proportion.", "The states at the Fermi level are averaged over about 0.1 eV.", "A label such as Ge1 counts that element's sites, in the structure's order.", "The formation energy is relative to fcc Ca, hcp Y (ferromagnetic in r²SCAN, unlike the real metal; the moments lower that metal by about 40 meV per Y atom), fcc Ir and diamond Ge.", "Our list of phases has no other structure of this formula, so none was compared."], "structure": {"cell": {"a": 10.611, "b": 4.318, "c": 10.388, "beta": 117.37}, "sites": [["Ca", "4i", 0.1882, 0, 0.1089], ["Y", "4i", 0.0077, 0, 0.329], ["Ir", "4i", 0.2697, 0, 0.6526], ["Ge", "4i", 0.3471, 0, 0.4427], ["Ge", "4i", 0.4904, 0, 0.1225]], "relaxed_in": "r²SCAN", "before_relaxation": {"source": "a calculated one from the Open Quantum Materials Database", "space_group": "C2/m", "cell": {"a": 10.641, "b": 4.343, "c": 10.398, "beta": 117.27}, "sites": [["Ca", "4i", 0.1884, 0, 0.1093], ["Y", "4i", 0.0062, 0, 0.3282], ["Ir", "4i", 0.27, 0, 0.6529], ["Ge", "4i", 0.3483, 0, 0.4437], ["Ge", "4i", 0.489, 0, 0.1222]]}}, "values": {"formation_energy_eV_per_atom": -0.895, "energy_above_hull_meV_per_atom": 18, "cohesive_energy_eV_per_atom": 5.11, "band_gap_eV": 0.0, "states_at_fermi_level_per_eV_per_atom": 0.34, "unenhanced_sommerfeld_coefficient_mJ_per_K2_per_mol_of_atoms": 0.8, "density_g_per_cm3": 7.33, "volume_Å3_per_atom": 21.14, "magnetic_order": "none", "formation_energy_with_spin_orbit_eV_per_atom": -0.89, "band_gap_with_spin_orbit_eV": 0.0, "states_at_fermi_level_with_spin_orbit_per_eV_per_atom": 0.37, "dimensions_of_bonding": 3, "is_polar": false, "nearest_neighbours_Å": {"Ir–Ge": 2.46, "Y–Ge": 2.99, "Ca–Ge": 3.06}, "neighbours": {"Ca": "6 Ge (2 at 3.06, 1 at 3.08 and 3 at 3.14 Å), 2 Ir at 3.16 Å, 3 Ca (1 at 3.57 and 2 at 3.77 Å) and 3 Y (1 at 3.59 and 2 at 3.78 Å)", "Y": "7 Ge at 2.99 to 3.29 Å, 4 Ir (1 at 3.04, 2 at 3.14 and 1 at 3.23 Å), 3 Ca (1 at 3.59 and 2 at 3.78 Å) and 1 Y at 3.63 Å", "Ir": "4 Ge (2 at 2.46, 1 at 2.54 and 1 at 2.66 Å), 4 Y (1 at 3.04, 2 at 3.14 and 1 at 3.23 Å) and 2 Ca at 3.16 Å", "Ge1": "3 Ir (2 at 2.46 and 1 at 2.66 Å), 1 Ge at 2.90 Å, 5 Y (2 at 3.05, 1 at 3.23 and 2 at 3.29 Å) and 1 Ca at 3.08 Å", "Ge2": "1 Ir at 2.54 Å, 1 Ge at 2.64 Å (Ir–Ge–Ge 113°), 2 Y at 2.99 Å and 5 Ca (2 at 3.06 and 3 at 3.14 Å)"}, "shortest_distances_of_other_pairs_Å": {"Ir–Ir": 3.7}, "lowest_mixture_of_other_formulas": [{"formula": "YIrGe", "space_group": "Pnma", "share_of_atoms": 0.6, "formation_energy_eV_per_atom": -1.017, "structure_is_from": "the Materials Project"}, {"formula": "CaGe", "space_group": "Cmcm", "share_of_atoms": 0.4, "formation_energy_eV_per_atom": -0.757, "structure_is_from": "the Materials Project"}], "energy_above_that_mixture_meV_per_atom": 18}, "notes_on_the_results": {"notes": ["No lower state came from starting with parallel or opposed spins."]}, "run_times": {"relaxation_and_ground_state": ["The learned potential PET-MAD, first guess at the structure, which DFT may not use (10 atoms): 10 s on 4 vCPUs (AMD EPYC).", "r²SCAN single point, 3 runs (10 atoms): from 14 s (192 k-points, light settings) to 20 s (60 k-points, spin-polarised) on 4 vCPUs (AMD EPYC), summing to 51 s.", "r²SCAN single point, 9 runs: from 10 s (10 atoms, 192 k-points, spin-polarised, light settings) to 31 s (20 atoms, 96 k-points, spin-polarised, light settings) on 16 vCPUs (AMD EPYC), summing to 2.8 min.", "r²SCAN relaxation (10 atoms, 200 k-points, 6 steps): 17 s on 16 vCPUs (AMD EPYC).", "r²SCAN single point with band energies (10 atoms, 240 k-points, bands at 283 k-points): 27 s on 16 vCPUs (AMD EPYC).", "r²SCAN single point with density of states (10 atoms, 100 k-points, 800-point k-mesh for the density of states): 20 s on 16 vCPUs (AMD EPYC).", "r²SCAN+SOC single point with density of states (10 atoms, 100 k-points, 800-point k-mesh for the density of states): 52 s on 16 vCPUs (AMD EPYC).", "Together these used 80 vCPU-minutes."]}}